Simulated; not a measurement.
{"formula": "MgAlON", "space_group": "Pca2_1", "property": "lattice thermal conductivity", "of": {"temperature_K": 600}, "method": {"name": "the phonons' Boltzmann equation with three-phonon, four-phonon and isotope scattering, and wave-like tunnelling between branches, on forces from r²SCAN", "program": "The DFT code, phono3py 4.13 and FourPhonon 1.3, with our own scripts for the force constants", "known_error": "In our test of r²SCAN near 300 K on 44 crystals that are bonded in three dimensions, it lay typically 13% above single crystals' measured values and 50% above polycrystals', and one in ten was off by a factor of 2."}, "notes": ["The crystal is taken as perfectly ordered, and any mixing of its elements on one kind of site, as in a solid solution, would usually lower the conductivity, and greatly if their masses differ widely.", "The conductivity is a mean over directions, for the perfect lattice as it is at 0 K, whether or not that survives to this temperature.", "The force constants were fitted to the forces in 86 randomly displaced supercells, with Born charges found by perturbation theory with r²SCAN.", "The strongest bonds set the cubic forces' share, which says little of a loosely held atom.", "The carriers' medians are weighted by the heat that each mode carries, and that of the free path needn't be the product of the other two. These medians follow whichever modes still carry the heat, so more scattering can raise them.", "Branches are counted from the lowest at each wavevector.", "The phonons' mesh has 441 wavevectors, and a listed mode's share of the heat is that of all its equivalent wavevectors together. The modes nearest Γ also stand for the longer waves that the mesh misses, so their shares, and those of the lowest frequencies, depend on the mesh.", "Tunnelling between branches is in the conductivity, and is left out of the shares of the heat and of the medians.", "The grains' walls are taken to scatter every phonon. The values by axis within one grain have the bulk crystal's tunnelling.", "Wavevectors q are in the reciprocal axes of the conventional cell.", "The remaining notes are on the crystal's structure and ground state.", "The gap in r²SCAN is typically 20 to 30% too narrow, by our tests."], "values": {"conductivity_W_per_m_K": 30, "conductivity_by_axis_W_per_m_K": {"a": 32, "b": 25, "c": 34}, "isotopically_pure_conductivity_W_per_m_K": 31, "conductivity_in_100_nm_grains_W_per_m_K": 20, "conductivity_by_axis_within_one_100_nm_grain_W_per_m_K": {"a": 20, "b": 17, "c": 24}, "frequency_below_which_heat_is_carried_in_100_nm_grains_cm-1": {"50%": 196, "90%": 398}, "percent_of_heat_by_the_lowest_three_branches_in_100_nm_grains": 45, "lattice_thermal_diffusivity_mm2_per_s": 9.1, "isochoric_heat_capacity_MJ_per_m3_K": 3.32, "heat_carriers": {"median_free_path_nm": 44, "median_speed_km_per_s": 4.7, "median_lifetime_ps": 7.9, "percent_of_heat_capacity_that_carries_half_the_heat": 2.1}, "frequency_below_which_heat_is_carried_cm-1": {"50%": 145, "90%": 370}, "percent_of_heat_by_frequency_cm-1": {"0 to 50": 7, "50 to 100": 24, "100 to 150": 22, "150 to 200": 14, "200 to 250": 8, "250 to 300": 7, "300 to 350": 8, "350 to 400": 6, "400 to 450": 3, "over 450": 4}, "percent_of_heat_by_branch": {"1": 21, "2": 23, "3": 17, "4": 4, "5": 2, "6": 2, "7 to 48": 31}, "modes_that_carry_the_most_heat": [{"branch": 3, "at": "q = (1/7, 1/7, 1/9)", "equivalent_wavevectors": 8, "frequency_cm-1": 128, "speed_km_per_s": 9.2, "lifetime_ps": 11, "percent_of_heat": 2.0}, {"branch": 3, "at": "q = (1/7, 0, 0)", "equivalent_wavevectors": 2, "frequency_cm-1": 84, "speed_km_per_s": 9.7, "lifetime_ps": 27, "percent_of_heat": 2.0}, {"branch": 3, "at": "q = (1/7, 0, 1/9)", "equivalent_wavevectors": 4, "frequency_cm-1": 108, "speed_km_per_s": 9.4, "lifetime_ps": 17, "percent_of_heat": 1.8}, {"branch": 3, "at": "q = (0, 1/7, 1/9)", "equivalent_wavevectors": 4, "frequency_cm-1": 96, "speed_km_per_s": 9.1, "lifetime_ps": 17, "percent_of_heat": 1.6}, {"branch": 2, "at": "q = (0, 0, 1/9)", "equivalent_wavevectors": 2, "frequency_cm-1": 39, "speed_km_per_s": 5.3, "lifetime_ps": 86, "percent_of_heat": 1.5}, {"branch": 3, "at": "q = (1/7, 1/7, 0)", "equivalent_wavevectors": 4, "frequency_cm-1": 107, "speed_km_per_s": 9.1, "lifetime_ps": 14, "percent_of_heat": 1.4}, {"branch": 2, "at": "q = (1/7, 0, 0)", "equivalent_wavevectors": 2, "frequency_cm-1": 47, "speed_km_per_s": 5.5, "lifetime_ps": 60, "percent_of_heat": 1.4}, {"branch": 2, "at": "q = (1/7, 1/7, 1/9)", "equivalent_wavevectors": 8, "frequency_cm-1": 72, "speed_km_per_s": 5.2, "lifetime_ps": 25, "percent_of_heat": 1.4}], "heat_capacity_weighted_anharmonic_linewidth_percent_of_frequency": 0.88, "cubic_forces_at_classical_thermal_displacements_percent_of_harmonic": 20, "four_phonon_percent_of_heat_carrying_phonons_scattering": 8, "tunnelling_percent_of_conductivity": 3}, "structure": {"cell": {"a": 5.525, "b": 6.355, "c": 5.062}, "sites": [["Mg", "4a", 0.0829, 0.1343, 0], ["Al", "4a", 0.0867, 0.6143, 0.0067], ["O", "4a", 0.067, 0.1382, 0.6016], ["N", "4a", 0.0975, 0.6105, 0.6374]], "relaxed_in": "r²SCAN", "starting_structure": "a calculated one from the Open Quantum Materials Database"}, "ground_state": {"method": "r²SCAN", "program": "dft", "energy_above_hull_meV_per_atom": 85, "magnetic_order": "none"}, "notes_on_the_results": {"notes": ["The conductivity would be 10% higher without four-phonon scattering, and 3% lower in the relaxation-time approximation.", "Our own correction for the longest sound waves, which phono3py's mesh samples poorly, gives 10% of the conductivity.", "Tunnelling isn't calculated again for the mean values without four-phonon scattering, with one isotope of each element and in grains, but is held at 0.79 W/(m K).", "By the fitted force constants, the lowest optical mode at Γ is 181 cm⁻¹, moving the atoms mostly along b, with 43% of its kinetic energy on Mg, 22% on Al, 21% on O and 14% on N; and the lowest mode of the waves that double the cell, at q = (0, 1/2, 0), is 119 cm⁻¹, moving the atoms mostly along a, with 51% of its kinetic energy on Al, 25% on N, 14% on Mg and 10% on O.", "A separate calculation of its harmonic spectrum, by frozen waves, found no imaginary mode at its own wavevectors."]}, "run_times": {"this_property": ["Drawing of randomly displaced supercells: 3 s on 4 vCPUs (AMD EPYC).", "r²SCAN single point, 24 runs: from 11 s (48 atoms, 6 k-points) to 31 s (48 atoms, 2×2×2 k-mesh) on 4 vCPUs, summing to 6.8 min.", "r²SCAN single point, 66 runs: from 6 s (64 atoms, 2×2×2 k-mesh) to 23 s (80 atoms, 8 k-points) on 16 vCPUs, summing to 12 min.", "r²SCAN DFPT permittivity and Born charges with their ground state (16 atoms, 48 k-points, further k-points of its own for the field's response): 17 s on 16 vCPUs (AMD EPYC).", "phono3py and FourPhonon, phonon Boltzmann transport with three-phonon scattering and randomly sampled four-phonon processes, after a fit of force constants to given forces (16 atoms, 441 three-phonon q-points): 3.5 min on 16 vCPUs (AMD EPYC).", "Together these used 4.6 vCPU-hours."]}}